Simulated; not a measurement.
{"formula": "AgAlTeS", "space_group": "Cc", "property": "orbital make-up of the electronic states", "method": {"name": "r²SCAN+rVV10, with Löwdin's projections of the states", "program": "our DFT code", "known_error": "In our tests on 61 crystals, our DFT code and VASP agreed within 0.05 eV on a centre and 1 point on a share nine times in ten, but another choice of orbitals often changes a share by 10 to 60% of itself, and typically moves a centre by 0.1 eV, or by 0.3 for an early metal's d and 0.7 for a metal's p."}, "notes": ["Our DFT code projects the states on free atoms' orbitals, made orthogonal by Löwdin's method, and our own script averages over energy, so counts and shares are approximate.", "A shell's centre is the mean energy of the middle 80% of its filled states, over all its element's atoms, and its marks are the means around their 10% and 90% points. Its count includes its share of the bonds, so a formally empty shell has one too.", "Energies are from the valence-band top, and states are counted down to −12 eV, or −17 for Al 3p, Te 5s, Te 5p and S 3p. A shell may have gaps between its marks, so its centre is a mean and needn't be a level. Weight in a distant band can pull a mark far out, and the centre too.", "The shares of the highest filled and the lowest empty state are means over any states that are degenerate with them. Those within 0.3 eV can differ, since a flatter band nearby can outweigh that state.", "These states are calculated without spin–orbit coupling, which would split Te 5p.", "The remaining notes are on the crystal's structure and ground state.", "r²SCAN+rVV10 puts Cu's and Ag's filled d levels too high, so such a compound's gap is typically 0.6 to 1.1 eV too narrow, and can close."], "caution": "Some of these results are doubtful; see the notes after them.", "structure": {"cell": {"a": 8.503, "b": 8.535, "c": 6.848, "beta": 125.71}, "sites": [["Ag", "4a", 0, 0.1505, 0], ["Al", "4a", 0.0387, 0.3913, 0.498], ["Te", "4a", 0.1625, 0.1333, 0.746], ["S", "4a", 0.1348, 0.3997, 0.2505]], "relaxed_in": "r²SCAN+rVV10", "starting_structure": "a calculated one from the Open Quantum Materials Database"}, "values": {"filled_shells": {"Ag 4d": {"electrons_per_atom": 9.9, "centre_eV": -3.34, "lower_mark_eV": -4.5, "upper_mark_eV": -1.6}, "Al 3p": {"electrons_per_atom": 1.7, "centre_eV": null, "lower_mark_eV": null, "upper_mark_eV": -1.6}, "Te 5s": {"electrons_per_atom": 1.7, "centre_eV": -11.04, "lower_mark_eV": -11.4, "upper_mark_eV": -7.2}, "Te 5p": {"electrons_per_atom": 4.6, "centre_eV": -2.33, "lower_mark_eV": -4.8, "upper_mark_eV": -0.3}, "S 3p": {"electrons_per_atom": 4.8, "centre_eV": -3.66, "lower_mark_eV": -5.9, "upper_mark_eV": -1.1}}, "shares_within_0.3_eV_of_the_valence_band_top_percent": {"Te 5p": 61, "Ag 4d": 18, "S 3p": 13, "Al 3p": 4, "Te 5s": 1, "the rest": 4}, "shares_within_0.3_eV_of_the_conduction_band_bottom_percent": {"Te 5s": 14, "Te 5p": 4, "S 3p": 2, "Al 3p": 1, "Ag 4d": 1, "the rest": 78}, "shares_of_the_highest_filled_state_percent": {"Te 5p": 50, "S 3p": 26, "Ag 4d": 20, "Al 3p": 2, "the rest": 3}, "shares_of_the_lowest_empty_state_percent": {"Te 5s": 15, "Te 5p": 1, "Al 3p": 1, "the rest": 82}}, "ground_state": {"method": "r²SCAN+rVV10", "program": "our DFT code", "energy_above_hull_meV_per_atom": 61, "magnetic_order": "none"}, "notes_on_the_results": {"notes": ["Part of Al 3p lies far down, among the s bands, which pull its lower mark down to −13.1 eV, and can pull its centre too, which comes out at −5.81 eV, so neither is given as a value.", "The rest of the states lies in shells that aren't named, such as most elements' outer s, or in no orbital, as between the atoms. At the conduction-band bottom it is so large that the named shells are a poor description. Most metals' empty p shells aren't projected on, so their neighbours' counts and shares take in part of that weight."]}, "run_times": {"this_property": ["Our DFT code, r²SCAN+rVV10 single point with density of states (8 atoms, 5×5×5 k-mesh, 1,210-point k-mesh for the density of states): 35 s on 16 vCPUs (AMD EPYC)."]}}